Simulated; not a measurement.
{"material": "amorphous SiO₂/largely crystalline HfO₂ with an oxide layer of 75% Sc and 25% P", "family": "dipole layers between amorphous silica and largely crystalline hafnia", "design": {"dopant": "P", "codopant": "Sc", "share": 75}, "added_cations_1e14_per_cm2": {"P": 1.81, "Sc": 5.44}, "method": "Learned potentials made this structure. NEP89 quenched the two films, and PET-MAD relaxed them, and then, with every mass set to 25 u, melted the middle of the stack at 5000 K, held it at 3200 K for 4.5 ps, cooled it to 1400 K in 9 ps and then to 100 K, and relaxed it. r²SCAN at 500 eV (PAW, Γ point, dipole correction) then relaxed it for up to 12 steps, towards 0.12 eV/Å. Atoms tagged 0 stayed where the potentials put them, and those tagged 2 moved as one body. The undoped stacks' and crystalline oxides' values were calculated beforehand in the DFT code, with the same PAW files. A threshold shift is the vacuum step of a blank, which is the same stack with a layer of HfO₂, less this stack's. In trials with P alone, no chain of bonds joined the silica to the hafnia in 3 of 16 cells. The shift of such a cell is that of two separate faces with the oxide between them, and not of a bonded gate stack.", "check_against_measurements": "This method missed its check: for six elements, differences between mean shifts were 0.32 V off, where 0.25 was allowed and predicting no change gives 0.44. That supports a large change's direction, and not its size. The other quantities are unchecked. No measured shift was compared for P. Measured with Sc alone, in other stacks: −0.05 V for a whole film of its oxide, with fixed charge taken out (Adachi et al., ECS Transactions 11(4), 157, 2007).", "limits": "There is no silicon channel, gate metal or fixed charge, and the layer was put at the interface by hand. The potentials have no explicit long-range electrostatics. PET-MAD's energies favour large dipoles more than r²SCAN's do, so it probably exaggerates differences between layers. The slab's free faces can set its gap. The melt's height is fixed by an assumed volume for each oxide, which the added thickness mostly repeats.", "note": "This is one small glass. Its step scatters from glass to glass by 0.6 to 1.2 V, depending on the layer, so only the mean of many is a prediction. A state's shares are as the DFT code divides it among the atoms, and another division would give other shares.", "zero_of_the_shifts": "The blank only adds HfO₂ to HfO₂, which should shift nothing, yet its vacuum step lies 0.26 ± 0.05 V from that of the stack with no layer, for an unknown cause. So the zero of these shifts is unsure by about that much, and those from the blank were mostly more negative than the measured ones. This layer's mean shift is negative from the blank and positive from the stack with no layer, so the calculation doesn't show which way it moves a threshold.", "threshold_shift_of_all_cells_V": {"mean": -0.219, "standard_error": 0.077, "cells": 128, "mean_from_the_stack_with_no_layer": 0.046}, "r2SCAN": {"vacuum_step_hafnia_less_silica_eV": -1.388, "slab_gap_eV": 4.224, "highest_filled_state_shares": {"O": 0.95, "Si": 0.0, "Hf": 0.04, "Sc": 0.0, "P": 0.0}, "lowest_empty_state_shares": {"O": 0.26, "Si": 0.01, "Hf": 0.07, "Sc": 0.66, "P": 0.0}, "threshold_shift_V": -0.23, "largest_force_left_eV_per_angstrom": 0.364, "dopants": {"P": {"effective_coordination_number": 3.97, "oxygen_bond_angstrom": 1.535, "share_of_its_oxygens_on_Si": 0.12, "share_of_its_oxygens_on_Hf": 0.75}, "Sc": {"effective_coordination_number": 5.1, "oxygen_bond_angstrom": 2.091, "share_of_its_oxygens_on_Si": 0.22, "share_of_its_oxygens_on_Hf": 0.74}}, "Si_O_Si_bridges": 44, "oxygens_on_one_Si": 8, "O_O_bonds": 0}, "structure_from_the_learned_potentials": {"cell_angstrom": [10.5, 10.5, 29.0], "elements": "O O O O Si O Si O O O O O Si O O Si Si Si O Si Si O O O Si O Si O O Si O O O Si O O O O O Si Si O O Si O O O O O Si Si O O O O O O Si Si O Si O O O Si Si O O Si O O Si O O Hf Hf O O O O O O O O O Hf Hf O Hf O Hf Hf Hf Hf O O Hf O Hf O O O O O O O O Hf Hf O Hf Hf Hf O O O Hf O O O O O O Hf O Hf O O O O O O Hf Hf O O O Hf O O O O Hf Hf O O Sc Sc P O O Sc O O O O Sc Sc O O O Sc O P O O", "tags": "1011000011011110101110010000111011011111000100010111010000001110010100101121121211222112121112222122121112122222112222212112111112122121111222121111111111111111111111", "positions_angstrom": [[4.212, 7.248, 10.841], [8.443, 6.073, 7.798], [6.626, 4.725, 12.275], [5.662, 0.225, 12.275], [9.724, 2.888, 8.279], [2.887, 0.908, 7.984], [4.263, 3.494, 6.951], [10.034, 6.24, 5.788], [0.782, 8.997, 10.136], [0.566, 1.266, 12.118], [4.219, 4.968, 6.284], [10.329, 6.599, 10.058], [3.624, 1.748, 9.243], [5.567, 5.326, 9.696], [1.751, 7.24, 11.852], [7.697, 0.242, 5.809], [2.039, 1.891, 12.042], [8.454, 5.959, 6.165], [7.61, 1.064, 11.08], [2.611, 4.331, 13.614], [3.07, 6.36, 11.645], [3.634, 6.554, 8.146], [2.22, 6.694, 5.982], [2.081, 3.487, 12.326], [1.938, 1.7, 6.897], [7.77, 4.581, 5.574], [6.352, 8.117, 6.068], [4.83, 7.526, 5.924], [8.043, 5.814, 10.331], [6.158, 0.402, 10.726], [7.254, 3.407, 10.086], [3.028, 2.708, 6.195], [8.913, 8.825, 8.977], [9.214, 5.74, 9.22], [8.655, 2.882, 7.092], [9.391, 1.988, 9.574], [5.219, 6.905, 17.809], [3.759, 3.448, 14.359], [2.674, 1.701, 10.552], [8.37, 2.436, 10.744], [7.491, 9.409, 8.452], [9.236, 10.458, 5.365], [0.541, 7.594, 7.883], [3.626, 1.847, 14.624], [6.641, 9.567, 5.336], [3.904, 3.24, 8.544], [10.012, 4.357, 8.914], [6.591, 9.66, 9.786], [6.643, 8.289, 7.651], [4.158, 6.104, 9.613], [6.784, 4.859, 10.667], [7.268, 3.148, 17.802], [7.672, 0.173, 7.443], [8.675, 7.581, 14.162], [0.144, 10.117, 7.65], [0.609, 8.67, 5.481], [5.844, 3.1, 6.78], [0.024, 8.908, 8.731], [0.727, 7.261, 6.282], [7.322, 1.73, 5.257], [0.467, 7.68, 11.041], [2.839, 1.216, 13.333], [2.952, 5.295, 10.393], [1.306, 0.767, 5.725], [0.179, 10.134, 6.02], [6.296, 0.657, 13.748], [0.671, 2.4, 7.698], [7.743, 0.08, 18.187], [3.73, 6.478, 6.549], [7.495, 7.1, 5.522], [5.058, 1.183, 9.807], [7.357, 3.101, 6.163], [4.682, 3.645, 18.002], [7.35, 1.872, 20.0], [7.228, 7.127, 23.315], [6.057, 3.555, 19.541], [7.249, 5.33, 19.19], [8.376, 1.878, 23.743], [3.789, 5.844, 16.168], [8.702, 3.629, 21.93], [4.914, 0.056, 18.004], [2.649, 7.136, 18.223], [3.125, 5.374, 23.741], [0.728, 3.625, 21.737], [0.689, 8.877, 23.696], [6.215, 10.48, 19.557], [7.519, 8.356, 15.535], [8.377, 8.876, 23.743], [3.734, 1.792, 18.015], [5.976, 3.63, 21.73], [0.818, 0.003, 19.701], [0.602, 3.861, 19.58], [1.015, 7.099, 19.642], [7.228, 3.628, 23.317], [3.131, 8.881, 23.74], [5.935, 8.879, 23.684], [4.567, 8.88, 22.21], [9.15, 9.286, 16.334], [9.819, 8.878, 22.221], [3.13, 1.878, 23.739], [0.025, 7.414, 17.913], [3.447, 3.628, 21.922], [10.109, 9.774, 14.028], [3.358, 5.678, 13.066], [2.006, 8.859, 19.948], [3.452, 7.128, 21.93], [2.248, 3.132, 18.614], [4.567, 1.88, 22.21], [7.231, 0.126, 23.316], [0.686, 1.879, 23.698], [9.819, 1.879, 22.222], [1.981, 3.626, 23.32], [0.336, 10.344, 16.099], [9.998, 8.93, 20.044], [8.7, 7.131, 21.925], [5.931, 5.378, 23.687], [1.981, 7.128, 23.321], [5.978, 7.126, 21.728], [0.73, 7.13, 21.736], [10.202, 1.921, 20.054], [3.451, 0.13, 21.923], [7.284, 8.589, 19.608], [7.919, 7.107, 17.171], [1.985, 0.127, 23.322], [0.634, 7.566, 14.556], [8.033, 4.98, 17.248], [9.773, 3.617, 17.928], [4.785, 5.321, 20.053], [1.389, 5.095, 17.155], [0.683, 5.382, 23.688], [4.802, 8.806, 20.017], [8.373, 5.38, 23.74], [4.564, 5.377, 22.212], [3.175, 5.056, 18.236], [5.935, 1.88, 23.684], [2.042, 5.328, 19.897], [10.044, 5.494, 20.099], [8.662, 1.826, 18.525], [1.848, 9.189, 16.605], [8.704, 0.128, 21.93], [0.729, 0.127, 21.741], [5.978, 0.127, 21.73], [6.117, 6.979, 19.64], [9.815, 5.381, 22.216], [4.802, 1.86, 19.97], [2.478, 0.466, 18.778], [9.654, 1.288, 13.389], [1.448, 7.108, 16.511], [5.217, 6.348, 16.341], [1.33, 4.582, 14.538], [8.862, 4.395, 15.404], [0.294, 3.764, 15.95], [6.942, 9.88, 14.463], [9.955, 8.094, 12.242], [7.476, 1.817, 13.794], [10.473, 1.716, 15.203], [8.867, 8.666, 18.315], [7.75, 3.837, 13.622], [5.625, 7.514, 15.434], [2.975, 1.628, 16.097], [8.974, 3.034, 12.153], [3.388, 9.094, 18.482], [5.104, 1.216, 14.668], [10.029, 8.229, 13.784], [6.265, 5.219, 16.181], [10.331, 0.478, 17.937]]}, "structure_after_r2SCAN": {"cell_angstrom": [10.5, 10.5, 29.0], "elements": "O O O O Si O Si O O O O O Si O O Si Si Si O Si Si O O O Si O Si O O Si O O O Si O O O O O Si Si O O Si O O O O O Si Si O O O O O O Si Si O Si O O O Si Si O O Si O O Si O O Hf Hf O O O O O O O O O Hf Hf O Hf O Hf Hf Hf Hf O O Hf O Hf O O O O O O O O Hf Hf O Hf Hf Hf O O O Hf O O O O O O Hf O Hf O O O O O O Hf Hf O O O Hf O O O O Hf Hf O O Sc Sc P O O Sc O O O O Sc Sc O O O Sc O P O O", "tags": "1011000011011110101110010000111011011111000100010111010000001110010100101121121211222112121112222122121112122222112222212112111112122121111222121111111111111111111111", "positions_angstrom": [[4.004, 7.104, 10.959], [8.443, 6.073, 7.798], [6.297, 4.639, 12.119], [5.457, 0.021, 12.178], [9.724, 2.888, 8.279], [2.887, 0.908, 7.984], [4.263, 3.494, 6.951], [10.034, 6.24, 5.788], [0.757, 8.964, 10.149], [0.196, 1.054, 11.825], [4.219, 4.968, 6.284], [10.276, 6.564, 9.988], [3.526, 1.777, 9.239], [5.452, 5.368, 9.61], [1.513, 7.169, 11.907], [7.697, 0.242, 5.809], [1.612, 1.805, 11.829], [8.454, 5.959, 6.165], [7.427, 1.041, 11.023], [1.859, 4.223, 13.546], [2.785, 6.212, 11.643], [3.634, 6.554, 8.146], [2.22, 6.694, 5.982], [1.392, 3.364, 12.243], [1.938, 1.7, 6.897], [7.77, 4.581, 5.574], [6.352, 8.117, 6.068], [4.83, 7.526, 5.924], [7.969, 5.713, 10.32], [6.001, 0.319, 10.683], [7.085, 3.375, 9.93], [3.028, 2.708, 6.195], [8.908, 8.844, 8.99], [9.154, 5.695, 9.218], [8.655, 2.882, 7.092], [9.273, 1.99, 9.539], [4.355, 6.888, 17.393], [2.804, 3.277, 14.45], [2.444, 1.813, 10.432], [8.17, 2.411, 10.633], [7.491, 9.409, 8.452], [9.236, 10.458, 5.365], [0.541, 7.594, 7.883], [3.095, 1.7, 14.406], [6.641, 9.567, 5.336], [3.904, 3.24, 8.544], [10.012, 4.357, 8.914], [6.512, 9.627, 9.733], [6.643, 8.289, 7.651], [4.007, 6.07, 9.637], [6.637, 4.822, 10.557], [6.351, 2.866, 17.487], [7.672, 0.173, 7.443], [7.79, 7.647, 13.55], [0.144, 10.117, 7.65], [0.609, 8.67, 5.481], [5.844, 3.1, 6.78], [0.024, 8.908, 8.731], [0.727, 7.261, 6.282], [7.322, 1.73, 5.257], [0.31, 7.655, 11.008], [2.474, 1.094, 13.032], [2.747, 5.233, 10.308], [1.306, 0.767, 5.725], [0.179, 10.134, 6.02], [5.819, 0.55, 13.693], [0.671, 2.4, 7.698], [6.804, -0.254, 17.834], [3.73, 6.478, 6.549], [7.495, 7.1, 5.522], [4.905, 1.158, 9.839], [7.357, 3.101, 6.163], [3.749, 3.297, 17.682], [6.372, 1.535, 19.639], [6.191, 6.797, 22.951], [5.114, 3.237, 19.184], [6.253, 5.064, 18.862], [7.339, 1.547, 23.378], [2.888, 5.626, 15.937], [7.665, 3.298, 21.566], [3.988, -0.305, 17.736], [1.732, 6.776, 17.953], [2.089, 5.043, 23.376], [-0.308, 3.294, 21.373], [-0.348, 8.546, 23.331], [5.29, 10.124, 19.227], [6.647, 8.055, 15.12], [7.34, 8.545, 23.379], [2.82, 1.43, 17.744], [4.94, 3.299, 21.366], [-0.15, -0.347, 19.362], [-0.36, 3.529, 19.224], [0.059, 6.76, 19.289], [6.192, 3.297, 22.952], [2.095, 8.55, 23.375], [4.899, 8.548, 23.32], [3.531, 8.549, 21.845], [8.292, 8.971, 15.924], [8.783, 8.547, 21.856], [2.094, 1.547, 23.375], [-0.876, 7.124, 17.547], [2.411, 3.297, 21.558], [9.397, 9.65, 13.736], [2.873, 5.402, 13.016], [1.036, 8.531, 19.602], [2.415, 6.798, 21.566], [1.295, 2.788, 18.254], [3.53, 1.549, 21.845], [6.194, -0.204, 22.952], [-0.35, 1.548, 23.333], [8.782, 1.548, 21.858], [0.944, 3.296, 22.956], [-0.487, 10.024, 15.819], [9.016, 8.6, 19.685], [7.664, 6.8, 21.56], [4.894, 5.048, 23.323], [0.944, 6.797, 22.956], [4.941, 6.796, 21.364], [-0.307, 6.8, 21.372], [9.209, 1.588, 19.694], [2.414, -0.2, 21.559], [6.347, 8.258, 19.247], [7.042, 6.823, 16.747], [0.949, -0.203, 22.957], [-0.331, 7.359, 14.347], [7.135, 4.721, 17.002], [8.851, 3.259, 17.562], [3.775, 5.023, 19.65], [0.424, 4.797, 16.972], [-0.353, 5.051, 23.324], [3.828, 8.464, 19.693], [7.337, 5.05, 23.375], [3.528, 5.047, 21.847], [2.26, 4.704, 18.003], [4.898, 1.55, 23.319], [1.068, 4.972, 19.624], [9.043, 5.153, 19.698], [7.702, 1.491, 18.169], [0.993, 8.833, 16.32], [7.667, -0.203, 21.566], [-0.307, -0.204, 21.376], [4.942, -0.204, 21.366], [5.105, 6.726, 19.289], [8.778, 5.05, 21.851], [3.82, 1.552, 19.645], [1.485, 0.124, 18.381], [9.245, 1.138, 13.096], [0.599, 6.73, 16.166], [4.334, 6.117, 16.025], [0.542, 4.643, 14.366], [8.088, 4.208, 15.167], [-0.508, 3.525, 15.71], [5.943, 9.776, 14.623], [9.55, 8.022, 11.955], [7.157, 1.496, 13.712], [9.937, 1.486, 14.981], [7.949, 8.372, 17.92], [7.202, 3.562, 13.476], [4.789, 7.105, 14.948], [2.511, 1.111, 15.774], [8.64, 2.977, 12.106], [2.427, 8.748, 18.116], [4.697, 1.538, 14.279], [9.249, 8.117, 13.451], [5.327, 4.935, 16.029], [9.359, 0.102, 17.609]]}, "run_times": ["melt and quench of 2 cells with the learned potential PET-MAD, 64 runs (166 atoms): 2,189 to 5,757 s each on 4 vCPUs (AMD EPYC, Intel Xeon).", "r²SCAN relaxation, 128 runs (166 atoms): 149 to 872 s each on 16 vCPUs (AMD EPYC, Intel Xeon).", "HSE06 single point, 4 runs (166 atoms): 520 to 951 s each on 16 vCPUs (AMD EPYC, Intel Xeon)."]}